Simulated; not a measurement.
{"formula": "KNa(OH)2", "space_group": "I4/mcm", "property": "refractive index and optical absorption", "method": {"name": "r²SCAN by independent particles, moved to HSE06's gap, without excitons, local fields, phonons or spin–orbit coupling", "program": "dft", "known_error": "In our tests on 54 crystals with direct gaps over 1.2 eV, it missed the refractive index measured below the gap by 3% on average, while Abbe numbers were about a quarter too high, and absorption near the edge was often only half the measured."}, "notes": ["The remaining notes are on the crystal's structure and ground state.", "The gap in r²SCAN is typically 20 to 30% too narrow, by our tests."], "values": {"refractive_index_at_long_wavelengths": 1.51, "electronic_permittivity": 2.27, "refractive_index_at_589_nm": 1.52, "refractive_index_at_589_nm_by_polarisation": {"across c": 1.53, "along c": 1.51}, "birefringence_at_long_wavelengths": 0.013, "birefringence_at_589_nm": 0.011, "abbe_number": 54, "onset_of_direct_absorption_at_1_per_μm_eV": 5.64, "onset_above_band_gap_eV": 0.23, "onset_of_direct_absorption_at_10_per_μm_eV": 6.42, "direct_absorption_at_589_nm_per_μm": 0, "efficiency_of_an_ideal_solar_cell_0.5_μm_thick_by_direct_absorption_percent": 0.0}, "structure": {"cell": {"a": 6.558, "c": 6.59}, "sites": [["K", "4a", 0, 0, 0.25], ["Na", "4b", 0, 0.5, 0.25], ["O", "8h", 0.168, 0.668, 0], ["H", "8h", 0.2717, 0.7717, 0]], "relaxed_in": "r²SCAN", "starting_structure": "a calculated one, made by putting other elements into a structure from the Materials Project or the Crystallography Open Database and relaxing it with the learned potential PET-OMat"}, "ground_state": {"method": "r²SCAN", "program": "dft", "energy_above_hull_meV_per_atom": 15, "magnetic_order": "none"}, "notes_on_the_results": {"notes": ["Every transition is moved up by 1.06 eV, which makes the least direct gap 5.48 eV, as in HSE06. The band gap in HSE06 is 5.41 eV, and without phonons nothing is absorbed between the two.", "The transition across r²SCAN's least direct gap, at Γ, is forbidden or nearly so: its Kane energy 2|p|²/m is under 0.01 eV. The first transition at that point whose mean Kane energy is 1 eV or more lies 0.12 eV higher.", "Some polarisation reaches 1 per μm at 5.60 eV, and at 5.88 eV all of them do, a spread of 0.28 eV. By axis, it is first reached at 5.88 eV across c and 5.60 eV along c.", "Up to 12 eV, the mean ε₂, smoothed by 0.1 eV, has peaks of 1.8 at 9.0 eV and 1.9 at 9.5 eV.", "The onsets share the error of HSE06's gap. In our tests on crystals other than halides to which it gave 4 to 6 eV, HSE06 missed 14 measured band gaps by 0.4 eV on average, nearly always too narrow, and 28 edges of absorption by as much, either way."]}, "run_times": {"this_property": ["HSE06 single point (12 atoms, 32 k-points): 6 s on 16 vCPUs (Intel Xeon).", "r²SCAN single point with independent-particle optics (12 atoms, 5×5×5 k-mesh, 65 bands, k·p interpolation between the k-points): 25 s on 4 vCPUs (Intel Xeon).", "r²SCAN single point with independent-particle optics (12 atoms, 5×5×5 k-mesh, 1 k-point for the optics, 20 empty bands): 8 s on 4 vCPUs (Intel Xeon).", "Together these used 3.8 vCPU-minutes."]}}